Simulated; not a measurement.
{"formula": "KMgSb", "space_group": "P4/nmm", "property": "refractive index and optical absorption", "method": {"name": "r²SCAN+rVV10 by independent particles, moved to HSE06's gap, without excitons, local fields, phonons or spin–orbit coupling", "program": "dft", "known_error": "In our tests on 54 crystals with direct gaps over 1.2 eV, it missed the refractive index measured below the gap by 3% on average, while Abbe numbers were about a quarter too high, and absorption near the edge was often only half the measured."}, "notes": ["If p, d or f levels of Sb form a band edge, spin–orbit coupling mixes them, which can brighten a weak or forbidden transition, though not one that parity forbids, and can shrink the spread between polarisations.", "The onsets share the error of HSE06's gap. In our tests on 150 semiconductors to which it gave 1 to 4 eV, HSE06 missed the measured gap by 0.3 eV on average, and was up to about 1 eV too narrow in ionic ones.", "The remaining notes are on the crystal's structure and ground state.", "The gap in r²SCAN+rVV10 is typically 20 to 30% too narrow, by our tests.", "With spin–orbit coupling a gap in r²SCAN+rVV10 is usually too narrow, so it needn't be nearer the real one than the gap without."], "caution": "Some of these results are doubtful; see the notes after them.", "structure": {"origin_choice": 2, "cell": {"a": 4.798, "c": 8.18}, "sites": [["K", "2c", 0.25, 0.25, 0.353], ["Mg", "2a", 0.75, 0.25, 0], ["Sb", "2c", 0.25, 0.25, 0.7987]], "relaxed_in": "r²SCAN+rVV10", "starting_structure": "a measured one from the Crystallography Open Database"}, "values": {"refractive_index_at_long_wavelengths": 2.69, "electronic_permittivity": 7.22, "refractive_index_at_589_nm": 3.17, "refractive_index_at_589_nm_by_polarisation": {"across c": 3.25, "along c": 3.03}, "birefringence_at_long_wavelengths": 0.077, "birefringence_at_589_nm": 0.218, "abbe_number": null, "onset_of_direct_absorption_at_1_per_μm_eV": 2.15, "onset_above_band_gap_eV": 0.26, "onset_of_direct_absorption_at_10_per_μm_eV": 2.91, "direct_absorption_at_589_nm_per_μm": 0.35, "efficiency_of_an_ideal_solar_cell_0.5_μm_thick_by_direct_absorption_percent": 16.6}, "ground_state": {"method": "r²SCAN+rVV10", "program": "dft", "energy_above_hull_meV_per_atom": 0, "magnetic_order": "none"}, "notes_on_the_results": {"notes": ["Every transition is moved up by 0.16 eV, which makes the least direct gap 1.89 eV, as in HSE06. That is also its band gap, to within 0.02 eV.", "The transition across r²SCAN+rVV10's least direct gap, at Γ, is forbidden or nearly so: its Kane energy 2|p|²/m is under 0.01 eV. The first transition at that point whose mean Kane energy is 1 eV or more lies 0.22 eV higher.", "Some polarisation reaches 1 per μm at 2.13 eV, and at 2.55 eV all of them do, a spread of 0.42 eV. By axis, it is first reached at 2.13 eV across c and 2.55 eV along c.", "Up to 9 eV, the mean ε₂, smoothed, has peaks of 21 at 3.8 eV and 14 at 4.7 eV.", "Light of 589 nm lies above the direct gap, so the index there is the real part of a complex one, which we haven't tested and which can change fast with the wavelength. The mean index rises by 0.4600 from 656 to 486 nm, for an Abbe number of 4.7, which doesn't count, since the crystal absorbs at or near those wavelengths.", "Sunlight (AM1.5G) offers 17.3 mA/cm² above the band gap of 1.88 eV, of which a film 500 nm thick on a mirror, with no reflection at its front, absorbs 11.4. With only the radiative loss of a perfect absorber with that gap, a film's efficiency would be 16.6%.", "Spin–orbit coupling, which is left out, narrows the least direct gap by 0.20 eV, and may move the onsets by as much. The absorption at 589 nm could then be much stronger."]}, "run_times": {"this_property": ["HSE06 single point with band energies (6 atoms, 75 k-points, bands at 3 k-points): 17 s on 16 vCPUs (AMD EPYC).", "r²SCAN+rVV10 single point with independent-particle optics, 2 runs (6 atoms, 96 k-points): 11 s (1 k-point for the optics, 13 empty bands) and 60 s (34 empty bands) on 4 vCPUs (AMD EPYC).", "Together these used 9.3 vCPU-minutes."]}}